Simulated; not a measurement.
{"property": "capture of carriers at a defect's level", "host": "zinc-blende GaAs", "formula": "GaAs", "space_group": "F-43m", "defect": "Ga on a site of As next to Se on a site of As", "symbol": "Ga_As–Se_As", "level": "(0/-1)", "series": ["Capture at the levels of Ga_As–Se_As in zinc-blende GaAs", "Capture at the (0/-1) level of Ga_As in zinc-blende GaAs, alone and with a neighbouring defect", "Capture at the (0/-1) level of Se_As in zinc-blende GaAs, alone and with a neighbouring defect"], "method": "Every value is calculated by DFT, and not measured, in our plane-wave PAW DFT code. Each is under its method's name: the screened hybrid HSE06; DD-r²SCAN, which is r²SCAN with a share of 1/ε∞ = 0.086 of unscreened exact exchange; the middle-range hybrid HISS; or plain r²SCAN, whose gap is too narrow. The cell has 216 sites, on r²SCAN's lattice, with one mean-value k-point and smooth cutoffs centred on 300 eV (HSE06 and HISS) and 450 eV (DD-r²SCAN and r²SCAN). The defect's runs and the band edges take large frozen cores for As. Each charge's start came from a search of many sites, shapes and spins in r²SCAN and HSE06, on an earlier build. HSE06 relaxed those starts. To find two states that a downhill path joins, one charge's structure is then given the other charge and relaxed. Each method relaxed both states at those spins, and followed each along the line through the minima, with closed shells kept unpolarised. Lower electronic states were searched for at both minima's structures, and not at the other points. The points take a looser SCF tolerance than the default, which moved a test's energy by under 0.2 meV. Where the carrier leaves its orbital on the defect, the difference of the two curves is extended as a straight line. Levels have Kumagai and Oba's correction (Phys. Rev. B 89, 195205), and count from that method's own band edges. The ions beyond the cell are added, as a second vibration that a point charge displaces, to the relaxation energies, Huang–Rhys factors, light, barriers and cross-sections. Cross-sections follow Alkauskas, Yan and Van de Walle (Phys. Rev. B 90, 075202), on each method's anharmonic curves. All take HSE06's electron–phonon coupling with the bands within 26 meV of the edge, uncorrected for the cell's charge, and a point charge's Sommerfeld factor at HSE06's harmonic mean mass. That analysis is by our own code. There is no spin–orbit coupling, dispersion term, vibrational entropy or narrowing of the gap by vibrations.", "lab_check": {"result": "This kind missed most of the marks that were set before it was compared with measurements. Only its levels passed. The figures are HSE06's, mostly for Si, Ge and GaN, and no gate oxide or silicon nitride was checked.", "levels": "Passed in HSE06 and DD-r²SCAN, and missed in the other two. 55 of 57 were found, and missed by 0.13 eV on average (10% of the gap), and by up to 0.67. DD-r²SCAN's missed by 0.13, HISS's by 0.18 and r²SCAN's by 0.28. Differences within a host missed by 0.14 eV, which is 90% of their mean size, though those over 0.2 eV had the right sign in 93% of pairs. The only three in oxides (Ga₂O₃ and ZnO) were all about 0.4 eV too shallow (34 to 71% of their depth). HSE06's gaps of GaN and AlN are 8% too narrow, and the other hybrids' 5 to 16% too wide. Oxides' gaps may be further off.", "relaxation_energies": "Missed. 20 were too large by 0.17 eV on average (53% of the measured mean), as an offset and not a factor, and the other hybrids' were larger still. In GaN about 0.07 eV of that comes from how the measured ones are defined. Changes within a host were good to 28%, and those over 0.1 eV had the right sign in 96% of pairs. Ten phonon energies were 37% too low, largely as they leave out the ions beyond the cell.", "light": "Missed. All 16 energies were too low, by 0.45 eV on average (17%; DD-r²SCAN's missed by 12% and HISS's by 11%) and by up to 1.3 in ZnO, though changes over 0.2 eV within a host all had the right sign. Ten widths in GaN were within 11% on average, but their order was unreliable.", "cross_sections": "Missed badly. 30 of 44 got a value. The 16 that release under three times their relaxation energy were off by a median factor of 10, and by up to 10⁵. The other 14 were off by a median factor of about 6,000, and by up to 10¹⁰ or more, nearly all too low, as were all 7 at attractive centres.", "barriers": "Missed. The cross-sections' own had a value for only 11, which missed by 0.02 eV on average, or as much as their size. Of the 16 classical barriers on the curves, 8 were under 0.1 eV, and the rest were 0.12 to 2.3 eV. So a high barrier or a small cross-section here doesn't show that the real capture is slow."}, "known_error": "A random sample, of 69 levels of 25 defects, was repeated in HSE06 in a cell about twice as large, at one k-point. In gaps over 2 eV the levels moved by 0.3% of the gap on average, the relaxation energies by 1.5% of their mean and the barriers by 5% of theirs. In narrower gaps those were 1.3%, 7% and 27%, the last mostly in a few cases. Cross-sections typically moved under twofold, but at worst by over 10⁵ (in Ge). By the later, fuller set of those repeats, about one in nine distances between the minima, and one in seven Huang–Rhys factors, moved by 10% or more. Searching 26 crossings in all coordinates changed their barriers by about 20% of their mean, and lowered 5 by over 0.1 eV. In a small cell, VASP's HSE06 repeated 172 sums of the two relaxation energies to 0.3% of their mean in the wider gaps, and to 0.5% in the narrower. In one more it ended in another electronic state, and was 55% higher. A barrier that rests on an extended curve is rough. Searching 61 defects again, with three times the random moves, found a lower state at 7 of their 183 stable charges (4%).", "definitions": "Q is the mass-weighted distance along the straight line from the higher charge's minimum (x = 0) to the lower's (x = 1). A charge's relaxation energy is its energy at the other's structure above its own minimum. Its phonon energy is from the cell's curvature along Q about that minimum, and its Huang–Rhys factor counts the phonons in its relaxation. A barrier on the curves is the least classical energy at which the two states meet, with the carrier at its band's edge. Tunnelling or a crossing off the line can make a real activation energy far lower, and a repulsive centre's field adds to it. Marcus's is (released − λ)²/4λ, for the mean relaxation energy λ, where the two are within twofold. A capture is inverted if it releases more than the final charge's relaxation energy. Light's energies are vertical ones, between the level and that band's edge. They're given where they lie in the gap and both charges keep the carrier on the defect, and don't show that it glows. A width is at half height, for a Gaussian. It takes one vibration along the line for all those in the cell, and so is narrower than they would give wherever soft and stiff ones both take part. A cross-section is for direct capture by many phonons alone, into one final structure, and is the coefficient over √(3kT/m), with the density-of-states mass. It leaves out capture through excited or hydrogen-like states, other vibrations, Auger capture and light, so a real one can be far larger. The carrier is taken to be in its band, though many oxides trap holes by themselves. A host's atom between the sites, with an empty site beside it, has sometimes just swung aside by about 1 Å, with its bonds whole. A small v is a vacancy.", "notes_with_values_in_HSE06_unless_they_name_another_method": ["Some of these results are doubtful; see the notes after them."], "band_gap_eV": {"HSE06": 1.35, "DD-r²SCAN": 1.35, "HISS": 1.72, "r²SCAN": 0.96}, "level_above_valence_band_eV": {"HSE06": 0.52, "DD-r²SCAN": 0.52, "HISS": 0.64, "r²SCAN": 0.35}, "distance_between_the_minima_u½Å": {"HSE06": 2.46, "DD-r²SCAN": 2.31, "HISS": 2.42, "r²SCAN": 2.17}, "longest_move_of_an_atom_Å": {"HSE06": 0.1, "DD-r²SCAN": 0.1, "HISS": 0.12, "r²SCAN": 0.11}, "part_of_each_relaxation_energy_from_ions_beyond_the_cell_eV": 0.01, "states": [{"charge": 0, "net_spin_μB": 1, "structure_in_HSE06": "One Ga lies on a 4-fold site of As, with 4 Ga at 2.38 to 2.53 Å. One Se lies on a 4-fold site of As, with 4 Ga at 2.51 to 2.61 Å. Those two atoms are 4.08 Å apart.", "relaxation_energy_eV": {"HSE06": 0.19, "DD-r²SCAN": 0.17, "HISS": 0.24, "r²SCAN": 0.13}, "phonon_energy_meV": {"HSE06": 16, "DD-r²SCAN": 16, "HISS": 18, "r²SCAN": 15}, "Huang_Rhys_factor": {"HSE06": 12.0, "DD-r²SCAN": 10.0, "HISS": 13.0, "r²SCAN": 8.4}}, {"charge": -1, "net_spin_μB": 0, "structure_in_HSE06": "One Ga lies on a 4-fold site of As, with 4 Ga at 2.36 to 2.38 Å. One Se lies on a 4-fold site of As, with 4 Ga at 2.51 to 2.64 Å. Those two atoms are 4.08 Å apart.", "relaxation_energy_eV": {"HSE06": 0.25, "DD-r²SCAN": 0.23, "HISS": 0.31, "r²SCAN": 0.18}, "phonon_energy_meV": {"HSE06": 19, "DD-r²SCAN": 19, "HISS": 22, "r²SCAN": 17}, "Huang_Rhys_factor": {"HSE06": 13.0, "DD-r²SCAN": 12.0, "HISS": 14.0, "r²SCAN": 9.8}}], "electron_capture": {"reaction": "Ga_As–Se_As(0) + e⁻ → Ga_As–Se_As(-1)", "centre": "neutral", "energy_released_eV": {"HSE06": 0.83, "DD-r²SCAN": 0.83, "HISS": 1.07, "r²SCAN": 0.61}, "barrier_on_the_curves_eV": {"HSE06": 0.29, "DD-r²SCAN": 0.31, "HISS": 0.4, "r²SCAN": 0.2}, "Marcus's_barrier_eV": {"HSE06": 0.44, "DD-r²SCAN": 0.5, "HISS": 0.59, "r²SCAN": 0.34}, "emitted_light_eV": {"HSE06": 0.59, "DD-r²SCAN": 0.6, "HISS": 0.77, "r²SCAN": 0.43}, "its_width_at_0_K_eV": {"HSE06": 0.16, "DD-r²SCAN": 0.16, "HISS": 0.19, "r²SCAN": 0.14}, "absorbed_light_that_frees_the_carrier_eV": {"HSE06": 1.02, "DD-r²SCAN": 1.0, "HISS": 1.31, "r²SCAN": 0.74}, "doubts_on_the_cross_section": "In HSE06 the capture releases over three times its relaxation energy, where one vibration gives far too little, and other routes usually take over. The coupling is that of one of several orbitals of nearly the same energy, so the carrier's own may differ.", "direct_multiphonon_cross_section_at_300_K_cm²": {"HSE06": 4.2e-21, "DD-r²SCAN": 1.8e-21, "HISS": 1.2e-22, "r²SCAN": 7e-20}, "its_range_among_the_hybrids_in_decades": 1.5, "in_HSE06": {"coupling_eV_per_u½Å": 0.001, "coupling_taken_at": "Ga_As–Se_As(-1)", "Sommerfeld_factor_at_300_K": 1.0, "coefficient_at_300_K_cm³_per_s": 2e-13, "cross_section_cm²": {"150 K": 1.9e-23, "450 K": 5.4e-20}, "its_activation_energy_near_300_K_eV": 0.18}}, "hole_capture": {"reaction": "Ga_As–Se_As(-1) + h⁺ → Ga_As–Se_As(0)", "centre": "attractive", "energy_released_eV": {"HSE06": 0.52, "DD-r²SCAN": 0.52, "HISS": 0.64, "r²SCAN": 0.35}, "barrier_rests_on_an_extended_curve_in": "HSE06, DD-r²SCAN, HISS and r²SCAN", "barrier_on_the_curves_eV": {"HSE06": 0.25, "DD-r²SCAN": "0.2 to 0.3, by where the extension begins", "HISS": "0.2 to 0.3, by where the extension begins", "r²SCAN": 0.14}, "Marcus's_barrier_eV": {"HSE06": 0.1, "DD-r²SCAN": 0.13, "HISS": 0.13, "r²SCAN": 0.06}, "emitted_light_eV": {"HSE06": 0.33, "DD-r²SCAN": 0.35, "HISS": 0.4, "r²SCAN": 0.21}, "its_width_at_0_K_eV": {"HSE06": 0.11, "DD-r²SCAN": 0.11, "HISS": 0.13, "r²SCAN": 0.1}, "absorbed_light_that_frees_the_carrier_eV": {"HSE06": 0.76, "DD-r²SCAN": 0.74, "HISS": 0.95, "r²SCAN": 0.52}, "doubts_on_the_cross_section": "An attractive centre often captures much faster through its hydrogen-like states.", "direct_multiphonon_cross_section_at_300_K_cm²": {"HSE06": 4.6e-16, "r²SCAN": 9.1e-15}, "in_HSE06": {"coupling_eV_per_u½Å": 0.026, "coupling_taken_at": "Ga_As–Se_As(0)", "Sommerfeld_factor_at_300_K": 4.5, "coefficient_at_300_K_cm³_per_s": 7e-09, "cross_section_cm²": {"150 K": 5e-17, "450 K": 1.8e-15}, "its_activation_energy_near_300_K_eV": 0.09}}, "agreement_between_methods": {"the_level_lies": {"in the gap's lower half": "HSE06, DD-r²SCAN, HISS and r²SCAN"}, "the_lower_barrier_on_the_curves_is": {"neither, within 0.05 eV or both too high": "HSE06", "the hole's": "r²SCAN"}, "the_electron's_capture_is": {"inverted": "HSE06, DD-r²SCAN, HISS and r²SCAN"}, "the_hole's_capture_is": {"inverted": "HSE06, DD-r²SCAN, HISS and r²SCAN"}, "range_of_λ_among_the_hybrids_as_percent_of_its_mean": 32}, "atoms_in_HSE06": {"orbital_that_takes_the_carrier": "By Löwdin's projections at x = 0.5 and one k-point, which can make like atoms differ, it has 21% on Ga1 (mostly p) and 18% on Ga6 (mostly p), and 14% on the half of the atoms that is furthest from the defect.", "bonds_and_near_distances_that_change_most_Å_from_0_to_-1": ["Ga6–Ga1 2.529 → 2.363", "Ga6–As5 2.438 → 2.476", "As2–Ga9 2.474 → 2.439", "As4–Ga10 2.463 → 2.428", "Ga2–Se1 2.611 → 2.644", "Ga3–As3 2.453 → 2.483"], "columns": "atom | place at x = 0, in Å from the defect's middle | move to x = 1, in Å | moments at x = 0 and 1, in μB | Bader charges likewise", "nearest_atoms": ["Ga1 | -1.43 1.46 0.00 | -0.05 -0.03 -0.05 | 0.22 0.00 | -0.03 -0.03", "Se1 | 1.43 -1.46 0.00 | -0.01 0.01 -0.01 | 0.00 0.00 | -0.85 -0.85", "Ga2 | -0.14 0.07 1.44 | -0.03 0.06 -0.02 | 0.01 0.00 | 0.55 0.54", "Ga3 | -0.07 2.78 -1.47 | 0.01 0.03 0.10 | 0.04 0.00 | 0.55 0.54", "Ga4 | -2.90 2.75 1.38 | 0.09 0.02 0.00 | 0.04 0.00 | 0.55 0.53", "Ga5 | 2.87 -2.91 1.47 | -0.01 0.01 -0.02 | 0.00 0.00 | 0.86 0.86", "Ga6 | -2.92 0.01 -1.45 | 0.07 0.01 0.08 | 0.20 0.00 | 0.61 0.54", "Ga7 | -0.07 -2.89 -1.46 | -0.02 0.01 -0.02 | 0.00 0.00 | 0.86 0.86", "Ga8 | 2.85 0.05 -1.49 | -0.02 0.00 0.00 | 0.00 0.00 | 0.86 0.86", "As1 | 1.36 4.22 -0.04 | 0.04 0.04 0.01 | 0.04 0.00 | -0.80 -0.81", "As2 | -1.44 -1.39 -2.83 | -0.04 -0.03 -0.02 | 0.05 0.00 | -0.80 -0.81", "As3 | 1.41 1.43 -2.88 | -0.03 0.01 0.03 | 0.00 0.00 | -0.81 -0.81", "As4 | -4.28 -1.41 0.01 | -0.03 -0.03 -0.04 | 0.06 0.00 | -0.80 -0.81", "As5 | -4.31 1.44 -2.86 | 0.01 -0.05 0.01 | 0.03 0.00 | -0.81 -0.81", "Ga9 | -2.86 -2.84 -4.25 | 0.00 -0.02 -0.01 | 0.02 0.00 | 0.81 0.81", "Ga10 | -5.70 -2.83 -1.41 | -0.02 -0.02 0.00 | 0.02 0.00 | 0.81 0.81"]}, "curves_in_HSE06": {"columns": "x | Q in u½Å | the cell's energy in eV above its own minimum, of Ga_As–Se_As(0) | of Ga_As–Se_As(-1). Brackets mark a point that the curve leaves out, as one charge's electrons are changing their state there or before it, and a dash one that wasn't obtained.", "points": ["-4.01 | -9.86 | 2.568 | (3.999)", "-2.89 | -7.09 | 1.386 | (2.789)", "-1.86 | -4.57 | 0.591 | 1.636", "-0.89 | -2.18 | 0.137 | 0.764", "0.00 | 0.00 | 0.000 | 0.230", "0.25 | 0.61 | 0.011 | 0.132", "0.50 | 1.23 | 0.044 | 0.060", "0.75 | 1.84 | 0.100 | 0.015", "1.00 | 2.46 | 0.175 | 0.000", "1.76 | 4.33 | (0.391) | 0.155", "2.48 | 6.09 | – | 0.628", "3.15 | 7.73 | – | 1.432", "3.80 | 9.35 | – | 2.639"]}, "host_crystal": {"primitive_cell_Å": ["2.8340 -2.8341 0.0000", "-2.8340 0.0000 -2.8340", "2.8340 2.8341 0.0000"], "supercell_matrix": [[3, 6, 3], [3, 0, 3], [3, 0, -3]], "nearest_image_Å": 17, "means_over_directions_in_r²SCAN": {"optical_permittivity": 11.67, "static_permittivity": 13.6, "mean_longitudinal_optical_phonon_meV": 36}, "masses_of_one_band_and_valley_in_HSE06": {"electron": {"density_of_states": 0.061, "harmonic_mean": 0.061}, "hole": {"density_of_states": 0.58, "harmonic_mean": 0.13}}}, "notes_on_the_results": {"notes_with_values_in_HSE06_unless_they_name_another_method": ["In this host bonds that should be equal can come out slightly unequal. "]}, "run_times": ["HSE06 relaxation and search for lower electronic states in our DFT code, 3 runs (216 atoms): 30 to 42 s each on one H100.", "HSE06 in our DFT code: both charges' relaxations, the points of both curves, and the searches for lower electronic states (216 atoms): 257 s on one H100.", "HSE06 relaxation of the perfect supercell, and band edges in the primitive cell, in our DFT code (216 atoms): 13 s on one H200.", "HSE06 electron–phonon couplings with the band edges in our DFT code (216 atoms): 178 s on one H100.", "DD-r²SCAN in our DFT code: both charges' relaxations, the points of both curves, and the searches for lower electronic states (216 atoms): 528 s on one H100.", "DD-r²SCAN relaxation of the perfect supercell, and band edges in the primitive cell, in our DFT code (216 atoms): 23 s on one H100.", "HISS in our DFT code: both charges' relaxations, the points of both curves, and the searches for lower electronic states (216 atoms): 369 s on one H100.", "HISS relaxation of the perfect supercell, and band edges in the primitive cell, in our DFT code (216 atoms): 24 s on one H100.", "r²SCAN in our DFT code: both charges' relaxations, the points of both curves, and the searches for lower electronic states (216 atoms): 2,343 s on 32 vCPUs (Intel Xeon 6975P-C).", "r²SCAN relaxation of the perfect supercell, and band edges in the primitive cell, in our DFT code (216 atoms): 41 s on 32 vCPUs (AMD EPYC)."]}